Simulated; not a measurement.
{"formula": "Ca3Ni2PdPt6", "space_group": "R-3m", "property": "orbital make-up of the electronic states", "method": {"name": "r²SCAN, with Löwdin's projections of the states", "program": "our DFT code", "known_error": "In our tests on 61 crystals, our DFT code and VASP agreed within 0.05 eV on a centre and 1 point on a share nine times in ten, but another choice of orbitals often changes a share by 10 to 60% of itself, and typically moves a centre by 0.1 eV, or by 0.3 for an early metal's d and 0.7 for a metal's p."}, "notes": ["Our DFT code projects the states on free atoms' orbitals, made orthogonal by Löwdin's method, and our own script averages over energy, so counts and shares are approximate.", "A shell's centre is the mean energy of the middle 80% of its filled states, over all its element's atoms, and its marks are the means around their 10% and 90% points. Its count includes its share of the bonds, so a formally empty shell has one too.", "Energies are from the Fermi level, and states are counted down to −12 eV. A shell may have gaps between its marks, so its centre is a mean and needn't be a level. Weight in a distant band can pull a mark far out, and the centre too.", "Densities of states are of both spins, and are converged to about 5%, except beside narrow peaks and in dips. Those at the Fermi level are averaged over about 0.1 eV, so beside a steep edge they take in its tail.", "The rest of the states lies in shells that aren't named, such as most elements' outer s, or in no orbital, as between the atoms. Most metals' empty p shells aren't projected on, so their neighbours' counts and shares take in part of that weight.", "The empty d shell of Ca is projected on for the shares, and not for the counts.", "The d shell of Ca is wide enough to take in part of the neighbours' states, so its weight at the Fermi level can be too high.", "These states are calculated without spin–orbit coupling, which would split Pt 5d.", "The remaining notes are on the crystal's structure and ground state.", "r²SCAN can give a metal moments that are too large, or that the real one lacks, and can choose the wrong order."], "values": {"filled_shells": {"Ni 3d": {"electrons_per_atom": 8.8, "centre_eV": -1.64, "lower_mark_eV": -4.0, "upper_mark_eV": -0.5}, "Pd 4d": {"electrons_per_atom": 9.4, "centre_eV": -2.96, "lower_mark_eV": -4.9, "upper_mark_eV": -1.3}, "Pt 5d": {"electrons_per_atom": 9.1, "centre_eV": -3.41, "lower_mark_eV": -5.4, "upper_mark_eV": -1.2}}, "states_at_the_fermi_level_per_eV_per_atom": 0.45, "mean_states_per_eV_per_atom_in_ranges_from_the_fermi_level": {"−1.5 to 0 eV": 1.12, "−0.3 to 0 eV": 0.58, "0 to 0.3 eV": 0.49, "0 to 1.5 eV": 0.45}, "shares_at_the_fermi_level_percent": {"Pt 5d": 45, "Ni 3d": 23, "Ca 3d": 6, "Pd 4d": 5, "the rest": 21}, "states_at_the_fermi_level_per_eV_per_atom_of_its_element": {"Ca 3d": 0.12, "Ni 3d": 0.62, "Pd 4d": 0.27, "Pt 5d": 0.41}}, "structure": {"cell": {"a": 5.357, "c": 25.433}, "sites": [["Ca", "3a", 0, 0, 0], ["Ca", "6c", 0, 0, 0.1399], ["Ni", "6c", 0, 0, 0.3329], ["Pd", "3b", 0, 0, 0.5], ["Pt", "18h", 0.1657, 0.8343, 0.2543]], "relaxed_in": "r²SCAN", "starting_structure": "a calculated one from the Open Quantum Materials Database"}, "ground_state": {"method": "r²SCAN", "program": "our DFT code", "energy_above_hull_meV_per_atom": 30, "magnetic_order": "antiferromagnetic"}, "notes_on_the_results": {"notes": ["Within 1.5 eV of the Fermi level the density of states, per eV and atom and averaged over about 0.1 eV, is highest (1.67) at the lower end of that range. Within 1.5 eV of the Fermi level it is lowest (0.28) at +0.95 eV."]}, "run_times": {"this_property": ["Our DFT code, r²SCAN single point with density of states, 2 runs (24 atoms, 8×8×8 k-mesh, 14×14×14 k-mesh for the density of states, spin-polarised): 4.3 min each on 16 vCPUs (AMD EPYC).", "Of these, the runs added for the analysis of the shells (methods run: r²SCAN) used 69 vCPU-minutes.", "Of these, the runs added for the analysis of the Fermi level (methods run: r²SCAN) used 69 vCPU-minutes.", "A calculation may also rest on runs that weren't added for it."]}}